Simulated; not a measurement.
{"formula": "Ba9Nb2O(CN2)N8", "space_group": "P-1", "property": "Bader charges", "method": {"name": "r²SCAN, with Bader's analysis of the density", "program": "our DFT code", "known_error": "In our tests on over 100 crystals, our DFT code's and VASP's mean charges of an element differed by 0.01 e in the median, and by about 0.3 e at most, in perchlorates, where our DFT code's match a calculation with all the electrons."}, "notes": ["Sites are numbered by element in the order of the structure's list, and are given only where an element's atoms differ by 0.05 e or more.", "A Bader charge is not an oxidation state: in a salt it's usually smaller, and in an alloy it also counts how the atoms share the space.", "Our own script averages the atoms' charges, and gives any maximum of the density on a bond between two like atoms of a non-metal or metalloid to those atoms.", "The remaining notes are on the crystal's structure and ground state.", "The gap in r²SCAN is typically 20 to 30% too narrow, by our tests."], "values": {"mean_charges_e": {"Ba": 1.4, "Nb": 2.16, "C": 1.59, "O": -1.47, "N": -1.71}, "charges_of_unlike_sites_e": {"Ba1": 1.4, "Ba2": 1.4, "Ba3": 1.46, "Ba4": 1.39, "Ba5": 1.38, "Ba6": 1.39, "Ba7": 1.4, "Ba8": 1.41, "Ba9": 1.39, "N1": -1.69, "N2": -1.76, "N3": -1.61, "N4": -1.73, "N5": -1.7, "N6": -1.73, "N7": -1.62, "N8": -1.74, "N9": -1.73, "N10": -1.75}, "mean_basin_volumes_Å3": {"Ba": 25.9, "Nb": 12.4, "C": 7.1, "O": 17.6, "N": 19.1}}, "structure": {"cell": {"a": 8.021, "b": 9.64, "c": 12.656, "alpha": 76.04, "beta": 85.77, "gamma": 87.89}, "sites": [["Ba", "2i", 0.0012, 0.1796, 0.0803], ["Ba", "2i", 0.03, 0.879, 0.3719], ["Ba", "2i", 0.0382, 0.5696, 0.2266], ["Ba", "2i", 0.2341, 0.791, 0.6582], ["Ba", "2i", 0.2449, 0.4859, 0.4982], ["Ba", "2i", 0.3257, 0.9183, 0.1187], ["Ba", "2i", 0.4673, 0.2593, 0.1179], ["Ba", "2i", 0.4858, 0.4313, 0.7763], ["Ba", "2i", 0.4908, 0.1167, 0.6079], ["Nb", "2i", 0.23, 0.1353, 0.8368], ["Nb", "2i", 0.2325, 0.2022, 0.3795], ["C", "2i", 0.2381, 0.558, 0.9657], ["O", "2i", 0.283, 0.6994, 0.3227], ["N", "2i", 0.0057, 0.8655, 0.1212], ["N", "2i", 0.0437, 0.3294, 0.4152], ["N", "2i", 0.1973, 0.5751, 0.8713], ["N", "2i", 0.2122, 0.1307, 0.2477], ["N", "2i", 0.2378, 0.032, 0.4986], ["N", "2i", 0.2592, 0.2947, 0.7062], ["N", "2i", 0.2858, 0.5517, 0.0573], ["N", "2i", 0.3012, 0.9537, 0.8006], ["N", "2i", 0.3568, 0.1726, 0.9533], ["N", "2i", 0.4402, 0.3068, 0.378]], "relaxed_in": "r²SCAN", "starting_structure": "a measured one from the Crystallography Open Database"}, "ground_state": {"method": "r²SCAN", "program": "our DFT code", "energy_above_hull_meV_per_atom": 0, "magnetic_order": "none"}, "run_times": {"this_property": ["Our DFT code, r²SCAN single point with Bader charges (46 atoms, 48 k-points): 46 s on 16 vCPUs (AMD EPYC)."]}}